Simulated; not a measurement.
{"formula": "W3MoTe6Se2", "space_group": "P-6m2", "property": "Bader charges", "method": {"name": "r²SCAN+rVV10, with Bader's analysis of the density", "program": "our DFT code", "known_error": "In our tests on over 100 crystals, our DFT code's and VASP's mean charges of an element differed by 0.01 e in the median, and by about 0.3 e at most, in perchlorates, where our DFT code's match a calculation with all the electrons."}, "notes": ["A Bader charge is not an oxidation state: in a salt it's usually smaller, and in an alloy it also counts how the atoms share the space.", "Our own script averages the atoms' charges, and gives any maximum of the density on a bond between two like atoms of a non-metal or metalloid to those atoms.", "The values leave out spin–orbit coupling.", "The remaining notes are on the crystal's structure and ground state.", "With spin–orbit coupling a gap in r²SCAN+rVV10 is usually too narrow, so it needn't be nearer the real one than the gap without."], "caution": "The crystal's structure or ground state is in some doubt; see the notes after the results.", "structure": {"cell": {"a": 3.478, "c": 27.865}, "sites": [["W", "1a", 0, 0, 0], ["W", "2h", "1/3", "2/3", 0.2572], ["Mo", "1b", 0, 0, 0.5], ["Te", "2g", 0, 0, 0.1918], ["Te", "2g", 0, 0, 0.3227], ["Te", "2h", "1/3", "2/3", 0.0654], ["Se", "2h", "1/3", "2/3", 0.4424]], "relaxed_in": "r²SCAN+rVV10", "starting_structure": "a calculated one from the Alexandria database"}, "values": {"mean_charges_e": {"W": 0.71, "Mo": 1.11, "Te": -0.35, "Se": -0.57}, "mean_basin_volumes_Å3": {"W": 16.5, "Mo": 14.8, "Te": 29.3, "Se": 26.0}}, "ground_state": {"method": "r²SCAN+rVV10", "program": "our DFT code", "energy_above_hull_meV_per_atom": 59, "magnetic_order": "none"}, "notes_on_the_results": {"notes": ["The remaining notes are on the crystal's structure and ground state.", "In r²SCAN+rVV10, a gap as narrow as this crystal's is often half the real one, or less."]}, "run_times": {"this_property": ["Our DFT code, r²SCAN+rVV10 single point with Bader charges (12 atoms, 242 k-points): 76 s on 4 vCPUs (Intel Xeon)."]}}